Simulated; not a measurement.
{"fragment": "C2H6", "formula": "C2H6", "face": "NbSi₂(10-12)", "about": "Part of a network of reactions for the thermal atomic layer deposition of NbSi2 on itself. The slab was cut from the crystal at rev-vdW-DF2's lattice (a = 4.810, c = 6.607 Å), and is 7.6 Å thick, with its lowest 52% of atoms held and Si outermost. In rev-vdW-DF2 it had the lowest surface energy, by only 1 to 3%, of 24 endings of 6 low-index faces that aren't polar, each in its smallest cell, at chemical potentials midway between those of the film's equilibria with its two neighbouring solids. In rev-vdW-DF2's tests of this slab with Cl, CO and an adatom, a finer k-mesh than the energies' moved an energy of adsorption by up to 0.006 eV (0.5%), a wider cell (where the site was the same) by 0.01 eV (1.0%), and more held layers by 0.03 eV (2.5%), where the percentages are of those energies' mean size.", "method": "Plane-wave PAW DFT. rev-vdW-DF2 made the structures and vibrations, from starts that learned potentials proposed, and r²SCAN+rVV10, optB88-vdW and RPBE are single points on those structures. optB88-vdW is close kin to rev-vdW-DF2, so their agreement shows little, and RPBE has no dispersion, so it binds large fragments too weakly. A star marks what is adsorbed. Each fragment is alone in its cell on a clean face, where a film that grows is crowded and rough. Energies are electronic, with no zero-point energy unless they say so. The slab is Nb27Si60, with its lowest 45 atoms held, in a cell of 1.53 nm² by 25 Å, with a dipole correction. Its k-mesh is 2×2 shifted for structures and 3×3 shifted for energies, which are extrapolated from a Gaussian smearing of 0.2 eV. Each energy had a search for lower electronic states. rev-vdW-DF2's also tested for a magnet, and the other methods have spin only where it found one. Free molecules and solids were relaxed in rev-vdW-DF2 too, in cells and meshes of their own, and each method has one cutoff for them and the slab. Atoms count as bonded within 1.22 times the sum of their covalent radii plus 0.1 Å, and hollows of different stacking aren't told apart. Wavenumbers are with the slab held still, so by the reduced mass the stretch of a bond to one of its atoms is too low, by up to about half where that atom is much the lighter.", "search": "The learned potential PET-MAD relaxed 40 starts, which were made by docking it at random sites. It then tried 16 changes to the lowest. Another learned potential relaxed 96 more starts. DFT relaxed 5 of the proposed structures.", "known_errors": ["Against 9 binding energies of H, O and small molecules on Ru, Rh and Ir, derived from measurements, the mean absolute error was 0.33 eV (29% of the mean size) in rev-vdW-DF2, 0.49 (43%) in r²SCAN+rVV10, 0.33 (29%) in optB88-vdW and 0.29 (25%) in RPBE. In rev-vdW-DF2, all of them were too strong. RPBE's error is mostly that of NH₃ and two alkanes, which it binds too weakly or not at all. In rev-vdW-DF2, 7 differences between them of over 0.2 eV (0.61 on average) were 25% off, and 100% had the right sign. So rev-vdW-DF2 missed our pass mark (0.2 eV and 25%, with differences under 50% off and 85% right in sign). Trends between faces are barely tested. No measured case had a halogen, a precursor or a large ligand, or was on Mo or a compound.", "A random 75 early fragments were searched again, about three times as hard and from another seed. In rev-vdW-DF2 that found a state over 0.1 eV lower (3% of a mean formation energy) in 6 of them, by at most 0.8 eV. The larger ones among them had had about 50 to 65 starts on PET-MAD, where later ones have 112."], "adsorption_energy_eV": {"reaction": "C2H6(g) → C2H6*", "rev-vdW-DF2": -0.23, "r²SCAN+rVV10": -0.23, "optB88-vdW": -0.29, "RPBE": 0.11, "range": "0.40 eV, 186% of their mean size (0.06 eV without RPBE)", "signs": "differ, but only by RPBE's"}, "formation_energy_eV": {"reaction": "2 CH4(g) → C2H6* + H2(g)", "rev-vdW-DF2": 0.48, "r²SCAN+rVV10": 0.58, "optB88-vdW": 0.43, "RPBE": 0.93, "range": "0.50 eV, 83% of their mean size (0.15 eV without RPBE)", "signs": "agree"}, "desorption": {"about": "Whole, by detailed balance with an ideal gas, assuming that every collision sticks with no barrier, on 15 sites a nm². It may react sooner. The adsorbate's atoms vibrate harmonically on a rigid slab, with imaginary modes and those under 50 cm⁻¹ raised to that, which understates the entropy of what is loosely bound.", "°C": [200, 300, 400], "rev-vdW-DF2_zero_point_change_on_adsorbing_eV": 0.01, "free_energy_of_adsorption_at_10_Pa_eV": {"rev-vdW-DF2": [0.72, 0.9, 1.08], "r²SCAN+rVV10": [0.72, 0.91, 1.09], "optB88-vdW": [0.66, 0.84, 1.02]}, "log10_rate_constant_per_s": {"rev-vdW-DF2": [11.8, 12.1, 12.2], "r²SCAN+rVV10": [11.9, 12.1, 12.2], "optB88-vdW": [11.2, 11.5, 11.8], "range": [0.7, 0.6, 0.4]}, "unbound_at_this_structure_or_too_weakly_bound_for_a_rate_in": ["RPBE"]}, "in_rev-vdW-DF2": {"bonded": "no bond to the slab", "bonds_to_the_slab_Å": "none, and the nearest contact is 3.23 Å", "own_bonds_Å": {"C1–H2": 1.1, "C1–H3": 1.1, "C1–H4": 1.1, "C1–C5": 1.53, "C5–H6": 1.1, "C5–H7": 1.1, "C5–H8": 1.1}, "bader_charge_e": -0.03, "bader_charges_e": {"C1": 0.03, "H2": -0.01, "H3": -0.01, "H4": -0.03, "C5": 0.03, "H6": -0.02, "H7": -0.01, "H8": -0.02}, "work_function_eV": {"clean": 4.98, "with_it": 4.93}, "largest_move_of_a_slab_atom_Å": 0.01, "wavenumbers_cm-1": "25i 10 48 60 84 94 309 796 801 985 1174 1179 1358 1367 1440 1444 1447 1450 2921 2929 2971 2977 3002 3005", "structure_Å": "C1 0.00 0.00 3.00; H2 0.78 -0.72 3.30; H3 -0.83 -0.09 3.72; H4 -0.37 -0.32 2.02; C5 0.54 1.43 2.96; H6 -0.24 2.14 2.65; H7 0.91 1.75 3.94; H8 1.38 1.51 2.24"}, "run_times": ["a search for a fragment's poses with the learned potential PET-MAD (95 atoms): 155 s on 16 vCPUs (AMD EPYC).", "relaxations with a learned potential, and not DFT (95 atoms): 14 s on one shared H100.", "rev-vdW-DF2 relaxation of a slab, 6 runs (87 to 95 atoms): 33 to 686 s each on 16 vCPUs (AMD EPYC, Intel Xeon).", "rev-vdW-DF2 single point on a slab, with a search for lower electronic states, 3 runs (87 to 95 atoms): 16 to 448 s each on 16 vCPUs (AMD EPYC, Intel Xeon).", "r²SCAN+rVV10 single point on a slab, with a search for lower electronic states, 2 runs (87 to 95 atoms): 89 to 436 s each on 16 vCPUs (AMD EPYC, Intel Xeon).", "optB88-vdW single point on a slab, with a search for lower electronic states, 2 runs (87 to 95 atoms): 48 to 131 s each on 16 vCPUs (AMD EPYC, Intel Xeon).", "RPBE single point on a slab, with a search for lower electronic states, 2 runs (87 to 95 atoms): 24 to 35 s each on 16 vCPUs (AMD EPYC).", "rev-vdW-DF2 force constants of an adsorbate by finite differences in the DFT code, 2 runs (95 atoms): 406 to 407 s each on 16 vCPUs (AMD EPYC)."]}